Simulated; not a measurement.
{"what": "The passage of one Hf atom through monolayer InSe with one Se vacancy in the upper face.", "series": ["Metals through monolayer InSe with one Se vacancy in the upper face (the metal changes)", "Hf through openings in monolayer InSe (the opening changes)", "Hf through sheets with one chalcogen vacancy in the upper face (the sheet changes)"], "method": "Plane-wave PAW DFT in our DFT code, with a smooth cutoff about 450 eV, Gaussian smearing of 0.01 eV, a dipole correction and a search for lower electronic states at each minimum and top. Structures, and every value that names no other method, are from r²SCAN+rVV10 on Γ alone, at its own lattice constant. The values of HSE06+rVV10, rev-vdW-DF2, RPBE are single points at those structures, and not their own minima or saddles. HSE06's rVV10 has our DFT code's own fitted damping. RPBE has no dispersion. Each value under energies includes the change that r²SCAN+rVV10 gave on a Γ-centred 3×3 k-mesh. The periodic cell is neutral, with one guest, and the sheet free-standing, with no substrate, metal film or field. Energies are static, with no zero-point or thermal terms, and with collinear spin and no spin–orbit coupling.", "search": "The learned potential PET-MAD-S 1.6 proposed the structures: it dropped the atom on up to ten spots of each face (or of one, where they're alike) and put it at 16 random places in the sheet, all within 2.9 Å of the defect's middle, and relaxed 15 ways through, of which 1 had its minima relaxed in DFT. The minima and tops given here were then relaxed in r²SCAN+rVV10, with every atom free and the cell fixed, the tops by a climbing elastic band. The atom was also dropped into the widest channel in r²SCAN+rVV10 itself. The path is the lowest over all those hops, which may be joined through copies by symmetry. Hops that looked far lower than the highest weren't climbed. No path was tried on which the atom stays behind in place of one of the sheet's, so a lower route may exist.", "lab_check": "The barriers are unchecked, as we found no measured one for a metal's passage through a known opening. Against related measurements, mostly on supported sheets or bulk crystals, r²SCAN+rVV10 missed two of our marks. Taking a top under the free atom's energy plus 0.3 eV as passable, it gave 4 of 5 reported outcomes (3 of them inferred with DFT's help), but not the only one that was blocked, Au at bilayer silica. For K on graphene it gave a binding 46% (0.46 eV) stronger, and a height just over 7% lower, than those on graphite, against marks of 25% and 7%. It met our marks on 6 bond lengths in graphene's holes (1.2% off on average; 4 are EXAFS fits of N-doped carbon powders) and on adatoms' sites and magnetism (5 of 6 right, but not Co's site).", "known_errors": "The search can miss a lower path or minimum. A second one, with other random starts and twice the effort, moved 5 of 58 random cases' barriers by over 0.1 eV: one down by 0.4 eV (53%), and four up by 8 to 14%. Another learned potential led DFT to a barrier over 0.1 eV lower in 2 of 27 (by 4 to 5%), and to such a deeper minimum in 1 of 28 (by 7% of its binding). Cells about twice as large moved 10 barriers by 0.05 eV on average (1.5% of their mean, but 45% of the smallest), and their binding energies by up to 7%, though the cases that depend most on the k-mesh weren't among them. In 4 cases VASP, on the same structures, differed by up to 0.02 eV in the barrier (at most 8%) and up to 0.13 eV in the binding energy (29% of that one).", "definitions": "A minimum counts if the guest has pulled none of the sheet's atoms from its place and lies within 3.7 Å of the defect's axis, or else only where no other was found. A landing is the lowest such one that an atom dropped from that side relaxed into, which can lie within the sheet, or at which the proposed paths stopped at over 3.2 Å from the middle on that side, if the way from there has the same top. A barrier is the path's top over that landing, so it leaves out the energy to get away again afterwards. The binding energy is the free atom's and the empty sheet's, less that of the deepest minimum that counts, which needn't lie on the path. A height is over the sheet's middle plane, as that lies about the atom. The solid metal is hcp Hf. An atom is out of its place if it has lost over half of its bonds or, except at a landing, if the guest has taken its site. Such exchanges weren't searched for, and can lie much deeper.", "doubts": ["Some of these results are doubtful; see the notes after them."], "empty_sheet": {"cell": "In32Se31", "unstrained_lattice_constant_A": 4.007, "faces_are_alike": false, "widest_straight_channel_radius_to_the_nuclei_A": 2.16, "cell_moment_muB": {"r²SCAN+rVV10": 0.0, "HSE06+rVV10": 0.0, "rev-vdW-DF2": 0.0, "RPBE": 0.0}, "highest_filled_and_lowest_empty_level_from_the_upper_vacuum_eV": {"r²SCAN+rVV10": [-5.92, -4.2], "HSE06+rVV10": [-6.11, -4.07]}, "about": "This is the lowest form that was found from starts near the plain cut. One whose atoms have hopped to other sites could be lower.", "largest_move_as_the_opening_relaxed_A": 0.35}, "free_atom_moment_muB": {"r²SCAN+rVV10": 2.0, "HSE06+rVV10": 2.0, "rev-vdW-DF2": 2.0, "RPBE": 2.0}, "outcome": "A trap lies on the path, out of which the atom has to climb about 1.0 eV in r²SCAN+rVV10, more than the barrier from above. The highest hop stays outside the sheet, on one face, so the crossing itself is easier than the barrier.", "energies": {"barrier_from_above_eV": {"r²SCAN+rVV10": 0.38, "HSE06+rVV10": 0.48, "rev-vdW-DF2": 0.29, "RPBE": 0.28}, "barrier_from_below_eV": {"r²SCAN+rVV10": 0.79, "HSE06+rVV10": 0.75, "rev-vdW-DF2": 0.89, "RPBE": 0.98}, "binding_energy_eV": {"r²SCAN+rVV10": 5.57, "HSE06+rVV10": 5.6, "rev-vdW-DF2": 5.38, "RPBE": 4.72}, "top_over_the_free_atom_eV": {"r²SCAN+rVV10": -4.03, "HSE06+rVV10": -3.92, "rev-vdW-DF2": -4.04, "RPBE": -3.42}, "top_over_the_deepest_minimum_eV": {"r²SCAN+rVV10": 1.55, "HSE06+rVV10": 1.69, "rev-vdW-DF2": 1.34, "RPBE": 1.3}, "deepest_minimum_over_the_solid_metal_eV": {"r²SCAN+rVV10": 1.11}, "top_over_the_solid_metal_eV": {"r²SCAN+rVV10": 2.66}}, "agreement": {"barrier_from_above": "The 4 functionals span 0.20 eV (53% of r²SCAN+rVV10's value), and agree on the sign.", "binding_energy": "The 4 functionals span 0.88 eV (16% of r²SCAN+rVV10's value), and agree on the sign.", "top_over_the_free_atom": "The 4 functionals span 0.62 eV (15% of r²SCAN+rVV10's value), and agree on the sign."}, "landing_from_above": {"height_A": 3.14, "nearest_neighbours_A": {"Se": [2.65, 2.65], "In": [2.82, 2.82, 3.12]}, "guest_hirshfeld_moment_muB": 0.0, "guest_bader_charge_e": 1.34, "largest_move_of_a_sheet_atom_A": 0.8, "cell_moment_muB": {"r²SCAN+rVV10": 0.0, "HSE06+rVV10": 0.0, "rev-vdW-DF2": 0.0, "RPBE": 0.0}, "highest_filled_and_lowest_empty_level_from_the_upper_vacuum_eV": {"r²SCAN+rVV10": [-5.19, -4.1], "HSE06+rVV10": [-5.4, -3.95]}}, "landing_from_below": {"height_A": -3.13, "nearest_neighbours_A": {"Se": [2.41, 2.67, 2.69], "In": [2.85, 2.88, 3.36]}, "guest_hirshfeld_moment_muB": 0.0, "guest_bader_charge_e": 1.63, "sheet_bonds_opened": ["In–Se from 2.65 to 4.03 Å", "In–Se from 2.64 to 4.15 Å"], "largest_move_of_a_sheet_atom_A": 1.82, "cell_moment_muB": {"r²SCAN+rVV10": 0.0, "HSE06+rVV10": 0.0, "rev-vdW-DF2": 0.0, "RPBE": 0.0}, "highest_filled_and_lowest_empty_level_from_the_upper_vacuum_eV": {"r²SCAN+rVV10": [-5.54, -4.45], "HSE06+rVV10": [-5.71, -4.35]}}, "deepest_minimum": {"height_A": -0.03, "nearest_neighbours_A": {"In": [2.81, 2.81, 2.81, 2.87, 2.87, 2.87], "Se": [2.83]}, "guest_hirshfeld_moment_muB": 0.0, "guest_bader_charge_e": 1.28, "sheet_bonds_opened": ["In–In from 2.83 to 3.39 Å", "In–In from 2.83 to 3.39 Å", "In–In from 2.83 to 3.39 Å"], "largest_move_of_a_sheet_atom_A": 0.41, "cell_moment_muB": {"r²SCAN+rVV10": 0.0, "HSE06+rVV10": 0.0, "rev-vdW-DF2": 0.0, "RPBE": 0.0}, "highest_filled_and_lowest_empty_level_from_the_upper_vacuum_eV": {"r²SCAN+rVV10": [-5.57, -4.3], "HSE06+rVV10": [-5.78, -4.15]}}, "top_of_the_path": {"height_A": 3.15, "nearest_neighbours_A": {"Se": [2.47, 2.56], "In": [2.83, 2.88, 3.07]}, "guest_hirshfeld_moment_muB": 0.2, "guest_bader_charge_e": 1.36, "sheet_bonds_opened": ["In–Se from 2.68 to 3.79 Å", "In–Se from 2.64 to 3.15 Å"], "largest_move_of_a_sheet_atom_A": 1.15, "cell_moment_muB": {"r²SCAN+rVV10": 0.0, "HSE06+rVV10": 0.0, "rev-vdW-DF2": 0.0, "RPBE": 0.0}, "about_the_moments": "On the finer k-mesh r²SCAN+rVV10 gives the cell 2.0 μB, so these moments, and the splitting of any levels, come partly from the coarser one.", "highest_filled_and_lowest_empty_level_from_the_upper_vacuum_eV": {"r²SCAN+rVV10": [-5.01, -4.66], "HSE06+rVV10": [-5.15, -4.57]}, "energy_of_bending_the_sheet_alone_eV": 2.68}, "lower_minimum_with_an_atom_of_the_sheet_out_of_its_place": {"under_the_deepest_that_counts_eV": 0.46, "height_A": -1.89, "from_the_axis_A": 2.23, "nearest_neighbours_A": {"Se": [2.47, 2.51, 2.51], "In": [2.96]}, "sheet_bonds_opened": ["In–In from 2.83 to 3.41 Å", "In–Se from 2.68 to 4.18 Å", "In–Se from 2.68 to 4.18 Å", "In–Se from 2.65 to 4.19 Å", "In–Se from 2.65 to 4.51 Å", "In–Se from 2.65 to 4.51 Å"], "sheet_bonds_made": ["In–Se from 4.64 to 2.82 Å", "In–Se from 4.64 to 2.82 Å"]}, "path": {"about": "From above to below, in r²SCAN+rVV10, without the finer mesh. Energies count from the landing from above, and the images' include the smearing's entropy.", "steps": [{"minimum_eV": 0.0, "height_A": 3.14, "nearest_neighbours_A": {"Se": [2.65, 2.65], "In": [2.82, 2.82, 3.12]}}, {"hop": "climbed", "top_eV": 0.11, "images_height_A": [3.14, 3.14, 3.15, 3.18, 3.17], "images_eV": [0.0, 0.05, 0.11, 0.06, 0.02], "images_cell_moment_muB": [0.0, 0.0, 0.0, 0.0, 0.0]}, {"minimum_eV": 0.02, "height_A": 3.17, "nearest_neighbours_A": {"Se": [2.54, 2.54], "In": [2.84, 2.85, 3.26]}}, {"hop": "climbed", "top_eV": 0.31, "images_height_A": [3.17, 3.15, 3.12, 3.08, 3.21], "images_eV": [0.02, 0.31, -0.1, -0.29, -0.35], "images_cell_moment_muB": [0.0, 0.0, 0.0, 0.0, 0.0]}, {"minimum_eV": -0.35, "height_A": 3.21, "nearest_neighbours_A": {"Se": [2.43, 2.57], "In": [2.81, 2.89]}}, {"hop": "climbed", "top_eV": 0.14, "images_height_A": [3.21, 2.5, 1.36, 0.71, 0.53, 0.69, 0.48, 0.13, 0.06], "images_eV": [-0.35, -0.08, 0.14, -0.4, -0.36, -0.3, -0.4, -0.39, 0.02], "images_cell_moment_muB": [0, 0, 0, 0, 0, 0, 0, 0, 0], "its_dips_relaxed": [{"minimum_eV": -0.6, "height_A": 0.6, "nearest_neighbours_A": {"Se": [2.54, 2.71, 2.72], "In": [2.79, 2.94, 2.94, 3.05, 3.25]}}, {"minimum_eV": -0.55, "height_A": 0.13, "nearest_neighbours_A": {"Se": [2.71, 2.74, 2.81, 2.93], "In": [2.86, 2.97, 3.0, 3.03, 3.1]}}]}, {"minimum_eV": 0.02, "height_A": 0.06, "nearest_neighbours_A": {"Se": [2.73, 2.82, 2.83, 2.84], "In": [2.92, 3.0, 3.06, 3.07, 3.09, 3.23]}}, {"hop": "climbed", "top_eV": 0.09, "images_height_A": [0.06, 0.25, 0.64, 0.47, 0.16, -0.19, -0.4, -0.25], "images_eV": [0.02, 0.09, -0.33, -0.23, -0.19, -0.38, -0.53, -0.7], "images_cell_moment_muB": [0, 0, 0, 0, 0, 0, 0, 0], "its_dips_relaxed": [{"minimum_eV": -0.42, "height_A": 0.68, "nearest_neighbours_A": {"Se": [2.57, 2.76, 2.8], "In": [2.82, 2.93, 2.98, 3.07, 3.12]}}]}, {"minimum_eV": -0.7, "height_A": -0.25, "nearest_neighbours_A": {"Se": [2.63, 2.65, 2.69], "In": [2.73, 2.81, 3.19, 3.23, 3.24]}}, {"hop": "climbed", "top_eV": 0.27, "images_height_A": [-0.25, -0.91, -1.3, -1.36, -1.8, -2.49, -3.11, -3.2, -3.13], "images_eV": [-0.7, -0.29, -0.15, 0.04, 0.0, 0.27, -0.37, 0.08, -0.61], "images_cell_moment_muB": [0, 0, 0, 0, 0, 0, 0, 0, 0], "its_dips_relaxed": [{"minimum_eV": -0.48, "height_A": -3.12, "nearest_neighbours_A": {"Se": [2.4, 2.68, 2.68], "In": [2.9, 2.91, 3.1]}}]}, {"minimum_eV": -0.61, "height_A": -3.13, "nearest_neighbours_A": {"Se": [2.41, 2.67, 2.69], "In": [2.85, 2.88, 3.36]}}], "crosses_this_far_from_the_axis_A": 2.6}, "structures": {"about": "Cartesian positions in Å, from r²SCAN+rVV10, of the guest and of 24 of the sheet's atoms about its way.", "cell": [[16.03, 0.0, 0.0], [-8.015, 13.882, 0.0], [0.0, 0.0, 19.0]], "empty": ["In -1.70 0.98 1.35", "In -1.94 1.12 -1.46", "Se 0.00 0.00 -2.88", "Se -1.94 3.34 2.62", "Se -2.00 3.47 -2.66", "In 0.00 -1.97 1.35", "In 0.00 -2.24 -1.46", "Se 1.92 -3.35 2.62", "Se 2.01 -3.47 -2.66", "In 1.70 0.98 1.35", "In 1.94 1.12 -1.46", "Se 3.86 0.01 2.62", "Se 4.01 0.00 -2.66", "In 0.00 4.62 1.38", "Se 1.94 3.34 2.62", "Se 2.00 3.47 -2.66", "In -5.96 1.16 1.42", "In -6.00 1.16 -1.37", "Se -3.86 0.01 2.62", "Se -4.01 0.00 -2.66", "In -4.00 -2.31 1.38", "In -4.02 -2.32 -1.40", "Se -1.92 -3.35 2.62", "Se -2.01 -3.47 -2.66"], "landing_from_above": ["Hf -1.24 -0.71 2.99", "In -1.75 1.20 0.98", "In -2.03 1.24 -1.76", "Se 0.05 0.03 -2.83", "Se -2.02 3.38 2.56", "Se -1.98 3.62 -2.89", "In 0.17 -2.11 0.98", "In 0.06 -2.38 -1.76", "Se 1.92 -3.44 2.56", "Se 2.15 -3.53 -2.89", "In 1.34 0.77 2.04", "In 1.77 1.02 -0.95", "Se 3.93 -0.04 2.71", "Se 3.87 0.06 -2.40", "In 0.00 4.63 1.41", "Se 1.93 3.42 2.71", "Se 1.99 3.32 -2.40", "In -5.93 1.19 1.38", "In -5.98 1.13 -1.43", "Se -3.80 -0.06 2.80", "Se -4.09 -0.03 -2.83", "In -4.01 -2.32 1.35", "In -3.96 -2.28 -1.46", "Se -1.95 -3.26 2.80", "Se -2.07 -3.52 -2.83"], "landing_from_below": ["Hf -2.75 -0.76 -3.04", "In -1.77 1.16 1.56", "In -2.16 1.34 -1.20", "Se -0.19 -0.02 -2.91", "Se -1.99 3.49 2.84", "Se -1.95 3.55 -2.62", "In 0.07 -1.88 1.49", "In 0.01 -2.22 -1.33", "Se 1.97 -3.38 2.64", "Se 1.94 -3.43 -2.65", "In 1.66 0.83 1.50", "In 1.91 1.14 -1.33", "Se 3.98 0.00 2.61", "Se 3.95 0.01 -2.63", "In -0.01 4.61 1.49", "Se 1.96 3.27 2.62", "Se 1.97 3.46 -2.59", "In -5.77 1.06 1.07", "In -5.47 0.80 -1.85", "Se -3.88 0.04 2.73", "Se -4.40 0.34 -4.40", "In -4.03 -2.38 1.65", "In -4.33 -2.16 -1.09", "Se -1.83 -3.35 2.73", "Se -2.13 -3.34 -2.58"], "deepest_minimum": ["Hf 0.00 0.00 -0.12", "In -1.82 1.05 1.74", "In -2.12 1.22 -1.63", "Se 0.00 0.00 -2.95", "Se -2.02 3.51 2.76", "Se -2.03 3.57 -2.79", "In 0.00 -2.10 1.74", "In 0.00 -2.45 -1.63", "Se 2.03 -3.50 2.76", "Se 2.08 -3.54 -2.78", "In 1.82 1.05 1.74", "In 2.12 1.22 -1.63", "Se 4.05 0.00 2.76", "Se 4.11 -0.03 -2.78", "In 0.00 4.56 1.42", "Se 2.02 3.51 2.76", "Se 2.03 3.57 -2.78", "In -5.99 1.16 1.40", "In -6.01 1.15 -1.39", "Se -4.05 0.00 2.76", "Se -4.11 -0.03 -2.79", "In -3.95 -2.28 1.42", "In -3.97 -2.29 -1.40", "Se -2.03 -3.50 2.76", "Se -2.08 -3.54 -2.78"], "top_of_the_path": ["Hf -2.22 -1.00 3.18", "In -1.70 1.05 1.31", "In -1.83 1.22 -1.48", "Se 0.05 -0.01 -2.88", "Se -1.97 3.44 2.61", "Se -2.01 3.53 -2.78", "In 0.10 -1.86 1.38", "In 0.04 -2.24 -1.43", "Se 1.95 -3.39 2.60", "Se 2.03 -3.48 -2.70", "In 1.74 0.98 1.27", "In 2.04 1.12 -1.55", "Se 3.84 0.00 2.60", "Se 4.09 -0.03 -2.77", "In -0.03 4.64 1.31", "Se 1.92 3.34 2.54", "Se 2.02 3.50 -2.73", "In -5.99 1.10 1.66", "In -5.87 1.10 -1.18", "Se -4.51 -0.14 3.55", "Se -3.95 0.05 -2.63", "In -3.97 -2.25 1.27", "In -4.00 -2.34 -1.53", "Se -1.91 -3.53 3.01", "Se -1.94 -3.47 -2.72"]}, "notes_on_the_results": {"doubts": ["The finer k-mesh moved r²SCAN+rVV10's barrier from 0.31 to 0.38 eV, so it probably depends on the cell's size too.", "At the landing from below the guest has pulled one of the sheet's atoms from its place, so the opening has changed."]}, "run_times": ["relaxation with r²SCAN+rVV10 in our DFT code (4 atoms): 9 s on 8 vCPUs (AMD EPYC).", "starting structures, relaxed by the learned potential PET-MAD-S 1.6 (63 atoms): 28 s on 4 vCPUs (AMD EPYC).", "r²SCAN+rVV10 relaxations in our DFT code, with searches for lower electronic states, 31 runs (63 to 64 atoms): 47 to 935 s each on 16 vCPUs (AMD EPYC, AMD EPYC 9755, Intel Xeon).", "a search for resting places and paths, by the learned potential PET-MAD-S 1.6 (64 atoms): 931 s on 8 vCPUs (AMD EPYC).", "r²SCAN+rVV10 climbing elastic band in our DFT code, with a search for lower electronic states at its top, 5 runs (64 atoms): 502 to 1,759 s each on 16 vCPUs (AMD EPYC, Intel Xeon).", "single points in our DFT code, with searches for lower electronic states, by r²SCAN+rVV10, rev-vdW-DF2, RPBE, 6 runs (1 to 64 atoms): 75 to 1,647 s each on 16 vCPUs (AMD EPYC, Intel Xeon).", "HSE06+rVV10 single point in our DFT code, started from r²SCAN+rVV10's, with searches for lower electronic states, 4 runs (64 atoms): 31 to 49 s each on one H100.", "single points in our DFT code, with searches for lower electronic states, by r²SCAN+rVV10 (63 atoms): 82 s on 16 vCPUs (AMD EPYC).", "HSE06+rVV10 single point in our DFT code, started from r²SCAN+rVV10's, with searches for lower electronic states, 2 runs (1 to 63 atoms): 18 to 25 s each on one H200.", "r²SCAN+rVV10 relaxation of the solid metal in our DFT code (2 atoms): 29 s on 8 vCPUs (AMD EPYC)."]}